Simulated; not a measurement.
{"formula": "Cu2MgSnS4", "space_group": "I-42m", "property": "point defect", "of": {"defect": "Sb on Sn's site"}, "method": {"name": "r²SCAN supercell at one k-point, searched from several starting structures in PBEsol, corrected for its size, and set against HSE06's band edges", "program": "VASP 6.6.1, with our DFT code for the band edges and the permittivity, and pydefect 0.10.1 for the correction"}, "notes": ["Charges from +1 to −1 were calculated, in a supercell of 48 atoms whose images lie 10.3 Å apart. There, at one mean-value k-point, away from Γ, VASP relaxed ten defect structures with PBEsol, and then, with r²SCAN, the best at each charge that the defect held. A relaxation stops, often at its first step in the second functional, once it is predicted to gain under 4 meV more in the first or 8 meV in the second, and that gain is counted. One that runs out of steps may have up to 50 meV left. The size correction (after Kumagai and Oba) uses a static permittivity of 9.9 to 10.2 by axis.", "Only the nearest neighbours are listed, so longer bonds may be left out.", "The remaining notes are on the crystal's structure and ground state.", "r²SCAN puts Cu's and Ag's filled d levels too high, so such a compound's gap is typically 0.6 to 1.1 eV too narrow, and can close."], "caution": "Some of these results are doubtful; see the notes after them.", "structure": {"cell": {"a": 5.523, "c": 10.813}, "sites": [["Cu", "4d", 0, 0.5, 0.25], ["Mg", "2a", 0, 0, 0], ["Sn", "2b", 0, 0, 0.5], ["S", "8i", 0.2484, 0.2484, 0.3641]], "relaxed_in": "r²SCAN", "starting_structure": "a calculated one, made by putting other elements into a structure from the Materials Project or the Crystallography Open Database and relaxing it with the learned potential PET-OMat"}, "values": {"host_band_gap_eV": 1.48, "stable_charges": [1, 0, -1], "transition_levels": [{"charges": "+1/0", "above_valence_band_eV": 0.79, "below_conduction_band_eV": 0.69}, {"charges": "0/-1", "above_valence_band_eV": 1.31, "below_conduction_band_eV": 0.17}], "formation_energy_with_fermi_level_at_valence_band_top_eV": {"+1": 0.32, "0": 1.1, "-1": 2.42}, "formation_energy_with_fermi_level_in_mid_gap_eV": 1.06, "growth_for_these_energies": {"favours_the_defect": "most", "chemical_potentials_from_elements_at_0_K_eV": {"Sb": 0.0, "Sn": -0.36}, "in_equilibrium_with": ["the phases into which the crystal would decompose, in its place", "elemental Sb", "solid MgS from the Materials Project", "solid SnS from the Materials Project", "solid Cu₃SnS₄ from Alexandria", "solid Cu₂MgSn₃S₈ (structure by analogy)"]}, "unpaired_electrons": {"+1": 0, "0": 1, "-1": 0}, "capture_of_a_carrier": {"charge_before": 0, "captures": "hole", "zero_phonon_line_eV": 0.79, "relaxation_energy_eV": 0.17, "mean_phonon_energy_meV": 32, "huang_rhys_factor": 5.1, "classical_barrier_to_nonradiative_capture_eV": 0.58, "emission_peak_if_radiative_eV": 0.62, "emission_width_at_300_K_eV": 0.23}}, "ground_state": {"method": "r²SCAN", "program": "our DFT code", "energy_above_hull_meV_per_atom": 19, "magnetic_order": "none"}, "notes_on_the_results": {"notes": ["Aligned by the mean electrostatic potential, HSE06's valence-band top lies 0.73 eV below r²SCAN's, and its conduction-band bottom 0.11 eV above r²SCAN's, whose gap is 0.64 eV with the supercell's settings. These values leave out spin–orbit coupling, which narrows the ground state's gap by 0.03 eV. Unless it is said below, a deep level stays put while those edges move, so its depth changes by that edge's shift.", "At a charge of +1, it has 4 S at 2.44 Å, where Sn had 4 S at 2.43 Å. At a charge of 0, with one unpaired electron and 69% of the atoms' spin on four S and one Sb, it has 4 S at 2.53 Å, where Sn had 4 S at 2.43 Å. At a charge of −1, it has 4 S at 2.63 to 2.67 Å, where Sn had 4 S at 2.43 Å.", "These energies put the crystal 19 meV per atom above its competing phases of other formulas, which is within the functional's error, so it is taken as level with them, which narrows the chemical potentials' range or fixes them.", "At a charge of 0 the defect can capture a hole from the valence-band top, which frees 0.79 eV. The atoms then move, by 1.2 amu^½ Å in mass-weighted distance, and give 0.17 eV to phonons, so the emission peaks at 0.62 eV. Of that relaxation, 0.03 eV is the correction for the cell's size, mostly for the ions' polarisation beyond it. The motion and its forces are only those within the cell. By the forces that set off that motion, the phonons' mean energy is 32 meV, and so the Huang–Rhys factor is 5.1. That makes the band 0.17 eV wide at half its height in the cold, and 0.23 eV at 300 K. The two states' parabolas cross 0.58 eV up, which is the classical barrier to capture without light. Any error in HSE06's gap passes into these energies. Stiff modes rule the phonons' mean energy, so the Huang–Rhys factor is a lower bound. In our tests in GaN, this method's emission peaks were 0.15 to 0.9 eV too low.", "Not every starting structure settled in the search for a distortion that traps an electron at a charge of +1, so a lower state at a charge of 0 may have been missed.", "These further numbers aren't settled. At a charge of 0 the search for a trapped electron found one that is bound by 0.70 eV, but its level reached the gap's other edge, where this method can't follow it. The distortion that traps the electron costs 0.19 eV, so that its light would peak at 0.59 eV."], "on_the_method": {"known_error": "Twenty donors' levels were 0.15 eV from measured ones on average, but the seven deeper than 0.1 eV were 0.4 off and the worst 1.4; formation energies were 0.5 eV off for Schottky and Frenkel pairs, nearly all in halides, and a like calculation of neutral oxygen vacancies was 0.8 eV off."}}, "run_times": {"this_property": ["Our DFT code, HSE06 single point with band energies (8 atoms, 5×5×5 k-mesh, bands at 1 k-point): 47 s on 16 vCPUs (AMD EPYC).", "Our DFT code, r²SCAN single point with band energies (8 atoms, 147 k-points, bands at 4 k-points): 9 s on 4 vCPUs (AMD EPYC).", "Our DFT code, r²SCAN DFPT Γ-point phonons, permittivity and Born charges with their ground state (8 atoms, 245 k-points, 980-point k-mesh for the density and further k-points of its own for the field's response): 80 s on 16 vCPUs (AMD EPYC).", "pydefect, finite-size charge corrections, 14 runs: 1 to 3 s each on 4 vCPUs, summing to 28 s.", "Its runs, timed or not, include those on the perfect crystal, and any on an element, but not those behind its hull of competing phases."]}}